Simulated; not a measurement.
{"formula": "PaZrN3", "space_group": "C2/m", "property": "relaxed structure and formation energy", "method": {"name": "r²SCAN", "program": "dft", "known_error": "On compounds of Pa to Cm in our tests, with or without rVV10, it missed over 50 measured formation enthalpies by 0.07 to 0.08 eV per atom and 147 volumes by 2.2% on average. Its competing phases and elements may have used any of our builds. Put on one zero, their energies agreed within 0.13 meV per atom in nine of ten, but about one magnetic run in fifty ended in another state."}, "notes": ["A learned potential took the relaxation's first steps, and DFT finished it. No distortion of lower symmetry was looked for, except any that an order of spins or orbitals brings, so the crystal may be unstable against one.", "The values with spin–orbit coupling rest on a further run, with no atom moved. All the others leave it out. With Pa to Cm we haven't tested the coupling's effect on the formation energy against measurement, and it can differ much between functionals and between programs.", "The hull is built from a list of measured and predicted phases of these elements, in the same method. Most of those were relaxed by a learned potential and then loosely by DFT, which in a few left the potential's cell as it was.", "In our tests the cohesive energies of 22 transition metals missed by 0.4 eV per atom on average, and a compound carries its elements' errors in proportion.", "In our tests the cohesive energies of Th to Cm missed by up to 1 eV per atom.", "A label such as N1 counts that element's sites, in the structure's order.", "Our list of phases has no other structure of this formula, so none was compared.", "Few compounds of Pa have been made, so a missing competing phase is likelier than usual.", "Protactinium has no stable isotope, so this crystal is radioactive.", "The gap in r²SCAN is typically 20 to 30% too narrow, by our tests."], "structure": {"cell": {"a": 13.002, "b": 3.622, "c": 6.313, "beta": 117.77}, "sites": [["Pa", "4i", 0.1329, 0, 0.2846], ["Zr", "4i", 0.3818, 0, 0.207], ["N", "4i", 0.0641, 0, 0.8866], ["N", "4i", 0.2649, 0, 0.7887], ["N", "4i", 0.4145, 0, 0.5745]], "relaxed_in": "r²SCAN", "before_relaxation": {"source": "a calculated one from the Alexandria database", "space_group": "C2/m", "cell": {"a": 13.058, "b": 3.639, "c": 6.348, "beta": 117.75}, "sites": [["Pa", "4i", 0.1327, 0, 0.2842], ["Zr", "4i", 0.3815, 0, 0.2072], ["N", "4i", 0.0642, 0, 0.8881], ["N", "4i", 0.2645, 0, 0.7862], ["N", "4i", 0.4151, 0, 0.5764]]}}, "values": {"formation_energy_eV_per_atom": -1.833, "energy_above_hull_meV_per_atom": 34, "cohesive_energy_eV_per_atom": 7.12, "band_gap_eV": 1.5, "gap_is_direct": false, "least_direct_gap_eV": 1.81, "density_g_per_cm3": 9.2, "volume_Å3_per_atom": 13.15, "magnetic_order": "none", "formation_energy_with_spin_orbit_eV_per_atom": -1.85, "band_gap_with_spin_orbit_eV": 1.47, "least_direct_gap_with_spin_orbit_eV": 1.8, "dimensions_of_bonding": 3, "is_polar": false, "nearest_neighbours_Å": {"Zr–N": 2.12, "Pa–N": 2.23}, "neighbours": {"Pa": "7 N (6 at 2.23 to 2.42 and 1 at 2.83 Å), 7 Zr at 3.49 to 3.77 Å and 5 Pa (2 at 3.50, 2 at 3.62 and 1 at 3.64 Å) [1 more N at 3.24 Å]", "Zr": "7 N (5 at 2.12 to 2.35 and 2 at 2.64 Å), 7 Pa at 3.49 to 3.77 Å and 5 Zr (1 at 3.54, 2 at 3.62 and 2 at 3.68 Å)", "N1": "2 Zr at 2.12 Å and 2 Pa at 2.24 and 2.27 Å", "N2": "3 Zr (1 at 2.35 and 2 at 2.64 Å) and 3 Pa (2 at 2.42 and 1 at 2.83 Å)", "N3": "2 Zr at 2.15 and 2.35 Å and 2 Pa at 2.23 Å"}, "lowest_mixture_of_other_formulas": [{"formula": "Pa7N12", "space_group": "R-3", "share_of_atoms": 0.543, "formation_energy_eV_per_atom": -1.9, "structure_is_by_analogy": true}, {"formula": "Zr4N5", "space_group": "C2/m", "share_of_atoms": 0.257, "formation_energy_eV_per_atom": -1.844, "structure_is_from": "OQMD"}, {"formula": "Zr3N4", "space_group": "Pnma", "share_of_atoms": 0.2, "formation_energy_eV_per_atom": -1.806, "structure_is_from": "the Materials Project"}], "energy_above_that_mixture_meV_per_atom": 34}, "notes_on_the_results": {"notes": ["Through its 7 N, Pa shares edges with 5 Pa and 7 Zr, and corners with 3 Zr. Through its 7 N, Zr shares edges with 7 Pa and 5 Zr, and corners with 3 Pa.", "The formation energy is relative to tetragonal Pa, ω-Zr (lower in r²SCAN than its usual form) and N₂ molecules.", "No moments survive from a start with parallel spins.", "The band gap is indirect, from a point near k = (0, 0.52, 0) to Γ. The least direct gap lies at Γ. Here k is in the reciprocal axes of the conventional cell."]}, "run_times": {"relaxation_and_ground_state": ["The learned potential PET-MAD, first guess at the structure, which DFT may not use (10 atoms): 10 s on 4 vCPUs (AMD EPYC).", "r²SCAN single point, 3 runs (10 atoms): from 8 s (48 k-points) to 20 s (288 k-points) on 4 vCPUs (Intel Xeon), summing to 47 s.", "r²SCAN relaxation (10 atoms, 64 k-points, 7 steps): 19 s on 4 vCPUs (Intel Xeon).", "r²SCAN single point with band energies, 2 runs (10 atoms, 64 k-points): 12 s (bands at 21 k-points) and 22 s (bands at 112 k-points) on 4 vCPUs (Intel Xeon).", "r²SCAN+SOC single point with band energies (10 atoms, 48 k-points, bands at 11 k-points): 11 s on 16 vCPUs (Intel Xeon).", "Together these used 10 vCPU-minutes."]}}